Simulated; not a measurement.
{"formula": "LuWO4", "space_group": "I4_1/a", "property": "Bader charges", "method": {"name": "r²SCAN+U (U = 3 eV on W), with Bader's analysis of the density", "program": "our DFT code", "known_error": "In our tests on over 100 crystals, our DFT code's and VASP's mean charges of an element differed by 0.01 e in the median, and by about 0.3 e at most, in perchlorates, where our DFT code's match a calculation with all the electrons."}, "notes": ["A Bader charge is not an oxidation state: in a salt it's usually smaller, and in an alloy it also counts how the atoms share the space.", "Our own script averages the atoms' charges, and gives any maximum of the density on a bond between two like atoms of a non-metal or metalloid to those atoms.", "The values leave out spin–orbit coupling.", "The remaining notes are on the crystal's structure and ground state.", "The gap in r²SCAN+U may be too narrow, but a U on Mo or W can also open a gap in a crystal that is really a metal.", "The magnetic orders were compared without spin–orbit coupling, which is strong on W, and can change which is lowest.", "r²SCAN+U can choose the wrong magnetic order, or give one to a crystal that really has none.", "A U can give moments to a compound with one d electron that really has none, as it does the metal SrVO₃, and VO₂, whose ions really pair."], "caution": "The crystal's structure or ground state is in some doubt; see the notes after the results.", "values": {"mean_charges_e": {"Lu": 2.28, "W": 2.77, "O": -1.26}, "mean_basin_volumes_Å3": {"Lu": 11.3, "W": 11.0, "O": 12.4}}, "structure": {"origin_choice": 2, "cell": {"a": 5.154, "c": 10.831}, "sites": [["Lu", "4a", 0, 0.25, 0.125], ["W", "4b", 0, 0.25, 0.625], ["O", "16f", 0.1808, 0.0095, 0.2913]], "relaxed_in": "r²SCAN+U (U = 3 eV on W)", "starting_structure": "a calculated one from the Alexandria database"}, "ground_state": {"method": "r²SCAN+U", "program": "our DFT code", "energy_above_hull_meV_per_atom": 38, "magnetic_order": "antiferromagnetic"}, "notes_on_the_results": {"notes": ["The remaining notes are on the crystal's structure and ground state.", "Another structure of this formula, one from the Materials Project in space group P2/c, lies 29 meV per atom below the crystal."]}, "run_times": {"this_property": ["Our DFT code, r²SCAN+U single point with Bader charges (24 atoms, 128 k-points, spin-polarised): 29 s on 16 vCPUs (AMD EPYC)."]}}